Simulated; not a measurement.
{"formula": "Sr10Al2ClF25", "space_group": "Fd-3m", "property": "electric field gradients and quadrupole couplings", "method": {"name": "r²SCAN", "program": "dft", "known_error": "In our tests on 74 crystals, 83 quadrupole couplings of various elements lay typically 10% from the measured ones, and within 25% four times in five, though small ones can be far off."}, "notes": ["The gradients are for atoms at rest. Vzz is the tensor's principal value of largest size. A coupling is the size of eQVzz/h, for the isotope's tabulated quadrupole moment Q (Stone, IAEA, INDC(NDS)-0833, 2021). A site's number counts its element's sites in the structure's order.", "The remaining notes are on the crystal's structure and ground state.", "The gap of a halide in r²SCAN is typically 25 to 35% too narrow, by our tests."], "values": {"sites": {"Sr1": {"Vzz_1e21_V_per_m2": -6.54, "asymmetry": 0.0, "isotope": "87Sr", "quadrupole_coupling_size_MHz": 48.2, "highest_NQR_line_MHz": 8.04}, "Sr2": {"Vzz_1e21_V_per_m2": 2.91, "asymmetry": 0.56, "isotope": "87Sr", "quadrupole_coupling_size_MHz": 21.4, "highest_NQR_line_MHz": 3.48}, "Al": {"Vzz_1e21_V_per_m2": 0.29, "asymmetry": 0.0, "Vzz_axis": "along ⟨111⟩", "isotope": "27Al", "quadrupole_coupling_size_MHz": 1.04, "highest_NQR_line_MHz": 0.313}, "Cl": {"Vzz_1e21_V_per_m2": 0.0}, "F1": {"Vzz_1e21_V_per_m2": 0.0}, "F2": {"Vzz_1e21_V_per_m2": 1.09, "asymmetry": 0.66}, "F3": {"Vzz_1e21_V_per_m2": 4.41, "asymmetry": 0.01}}}, "structure": {"origin_choice": 2, "cell": {"a": 16.38}, "sites": [["Sr", "32e", 0.2104, 0.2104, 0.2104], ["Sr", "48f", 0.4303, 0.125, 0.125], ["Al", "16c", 0, 0, 0], ["Cl", "8b", 0.375, 0.375, 0.375], ["F", "8a", 0.125, 0.125, 0.125], ["F", "96g", 0.0219, 0.0219, 0.3573], ["F", "96g", 0.0723, 0.0723, 0.9625]], "relaxed_in": "r²SCAN", "starting_structure": "a measured one from the Crystallography Open Database"}, "ground_state": {"method": "r²SCAN", "program": "dft", "energy_above_hull_meV_per_atom": 0, "magnetic_order": "none"}, "notes_on_the_results": {"notes": ["Among the atoms of Al, Vzz lies along 4 different directions.", "By Löwdin's projections, Al's p orbital along the axis of Vzz holds 0.38 electrons, and the two across it 0.38 each on average. These counts move charge from anions to cations, so they compare only between sites with like neighbours, and to about 0.03 electron. In our tests an imbalance of under 0.2 electron followed the gradient poorly."]}, "run_times": {"this_property": ["r²SCAN single point with electric field gradients (76 atoms, 4×4×4 k-mesh): 45 s on 16 vCPUs (Intel Xeon).", "r²SCAN single point (76 atoms, 4×4×4 k-mesh): 55 s on 16 vCPUs (Intel Xeon).", "Together these used 27 vCPU-minutes."]}}